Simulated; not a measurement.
{"formula": "CdCr2O4", "space_group": "Fd-3m", "property": "the optical frequencies, with the atoms that move in each", "method": {"name": "lattice dynamics at Γ, starting from the crystal as relaxed in AM05", "program": "VASP 6.6.1", "run_in": "AM05", "as_run": ["VASP calculated the vibrations at Γ from displacements in AM05, for the relaxed crystal, in its magnetic order and averaged over that order's domains."], "in_general": "The harmonic frequencies at the zone centre of the primitive cell are calculated in the ground state's own method and magnetic order, for a metal or an insulator. They leave out the longitudinal shift, anharmonicity and the rest of the zone, so they can't show that a crystal is stable. Against 15 or more crystals' measurements, r²SCAN's and HSE06's highest frequency was typically 2 or 3% off, more if soft. Our DFT code gives the force constants, or VASP the forces on displaced atoms, from which our own scripts take them. The scripts impose the crystal's symmetry and the acoustic sum rule, and find the modes."}, "notes": ["VASP calculated the vibrations at Γ from displacements in AM05, for the relaxed crystal, in its magnetic order and averaged over that order's domains."], "values": {"lowest_optical_vibration_at_Γ_in_cm⁻¹": 126, "highest_vibration_at_Γ_without_the_longitudinal_shift_in_cm⁻¹": 656}, "structure": {"origin_choice": 2, "cell": {"a": 8.564}, "sites": [["Cd", "8a", 0.125, 0.125, 0.125], ["Cr", "16d", 0.5, 0.5, 0.5], ["O", "32e", 0.2687, 0.2687, 0.2687]], "relaxed_in": "AM05", "starting_structure": "a measured one from the Crystallography Open Database"}, "notes_on_the_results": {"notes": ["Optical vibrations at Γ in cm⁻¹, each with the element that has the largest share of its kinetic energy: 126 (×3, 96% Cd), 135 (×3, 49% Cd), 191 (×3, 74% Cr), 271 (×2, 97% Cr), 328 (×3, 80% Cr), 392 (×3, 100% O), 403 (×3, 74% O), 411 (95% Cr), 426 (×2, 100% O), 430 (×2, 97% O), 447 (×3, 65% O), 469 (×3, 98% O), 565 (×3, 98% O), 575 (×3, 84% O), 630 (95% O), 656 (100% O). In a polar crystal these are the transverse frequencies.", "Each element's frequency in cm⁻¹, if one of its atoms moved in every primitive cell, all in step, with the other atoms held, as a root mean square over sites and directions: Cd 156, Cr 313 and O 468. The root mean square of all the frequencies at Γ, with the three acoustic ones as zero, is 395 cm⁻¹."]}, "run_times": {"this_calculation": ["VASP, AM05 forces in one displaced cell for Γ phonons, 11 runs (28 atoms, 72 k-points, spin-polarised): 12 to 23 min each on 16 vCPUs, summing to 3.6 h."]}}